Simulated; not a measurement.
{"formula": "La3Mg", "space_group": "Imm2", "property": "Bader charges", "method": {"name": "r²SCAN, with Bader's analysis of the density", "program": "our DFT code", "known_error": "In our tests on over 100 crystals, our DFT code's and VASP's mean charges of an element differed by 0.01 e in the median, and by about 0.3 e at most, in perchlorates, where our DFT code's match a calculation with all the electrons."}, "notes": ["Sites are numbered by element in the order of the structure's list, and are given only where an element's atoms differ by 0.05 e or more.", "A Bader charge is not an oxidation state: in a salt it's usually smaller, and in an alloy it also counts how the atoms share the space.", "Our own script averages the atoms' charges, and gives any maximum of the density on a bond between two like atoms of a non-metal or metalloid to those atoms.", "Electrons between the atoms, as in an electride, count as an atom's unless the density has a maximum there."], "values": {"mean_charges_e": {"La": 0.19, "Mg": -0.56}, "charges_of_unlike_sites_e": {"La1": 0.33, "La2": 0.11}, "mean_basin_volumes_Å3": {"La": 35.6, "Mg": 30.1}}, "structure": {"cell": {"a": 3.798, "b": 11.725, "c": 6.154}, "sites": [["La", "2a", 0, 0, 0], ["La", "4d", 0, 0.2287, 0.3691], ["Mg", "2b", 0, 0.5, 0.0187]], "relaxed_in": "r²SCAN", "starting_structure": "a calculated one from the Alexandria database"}, "ground_state": {"method": "r²SCAN", "program": "our DFT code", "energy_above_hull_meV_per_atom": 36, "magnetic_order": "none"}, "notes_on_the_results": {"notes": ["The remaining notes are on the crystal's structure and ground state.", "Another structure of this formula, one built by analogy with a form of Tb₃Mg, in space group P4/mmm, lies 31 meV per atom below the crystal."]}, "run_times": {"this_property": ["Our DFT code, r²SCAN single point with Bader charges (4 atoms, 1,536 k-points): 68 s on 4 vCPUs (Intel Xeon)."]}}